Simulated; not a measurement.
{"formula": "CsTeF5", "space_group": "Pnma", "property": "elastic stiffness", "method": {"name": "r²SCAN, from the stresses under strains of about 1% with the atoms relaxed, at 0 K", "program": "dft", "known_error": "In our tests of r²SCAN on semiconductors and insulators without moments, the bulk modulus was typically 6% from the measured one (167 crystals), and the shear modulus 4%, mostly too high (57)."}, "notes": ["The constants are the independent ones, in Voigt's notation, with x along a and y in the plane of a and b.", "The first three moduli are a polycrystal's, as Hill's means of Reuss's and Voigt's bounds, and they give the sound speeds and the Debye temperature. The hydrostatic bulk modulus is a single crystal's, in the limit of zero pressure. The minimum conductivity is Cahill's estimate of what vibrations alone would carry in the same solid fully disordered, at high temperature, and isn't the crystal's.", "An elastically stable crystal can still have unstable vibrations.", "The values leave out spin–orbit coupling.", "The remaining notes are on the crystal's structure and ground state.", "The gap of a halide in r²SCAN is typically 25 to 35% too narrow, by our tests."], "structure": {"cell": {"a": 10.187, "b": 6.659, "c": 8.269}, "sites": [["Cs", "4c", 0.1693, 0.25, 0.1344], ["Te", "4c", 0.069, 0.25, 0.6381], ["F", "4c", 0.2496, 0.25, 0.6937], ["F", "8d", 0.0702, 0.0382, 0.8071], ["F", "8d", 0.136, 0.0468, 0.4809]], "relaxed_in": "r²SCAN", "starting_structure": "a calculated one from the Materials Project"}, "values": {"bulk_modulus_GPa": 13.4, "shear_modulus_GPa": 6.0, "young_modulus_GPa": 15.7, "poisson_ratio": 0.3, "elastically_stable": true, "elastic_constants_GPa": {"C11": 12.6, "C12": 11.1, "C13": 10.7, "C22": 22.1, "C23": 12.3, "C33": 28.5, "C44": 7.5, "C55": 5.7, "C66": 11.1}, "density_g_per_cm3": 4.21, "hydrostatic_bulk_modulus_GPa": 12.3, "bulk_modulus_bounds_GPa": [12.3, 14.6], "shear_modulus_bounds_GPa": [5.3, 6.8], "universal_anisotropy_index": 1.7, "bulk_over_shear_modulus": 2.23, "young_moduli_along_x_y_z_GPa": [6.1, 11.9, 18.7], "linear_compressibilities_along_x_y_z_per_TPa": [66.6, 8.13, 6.56], "longitudinal_sound_speed_km_per_s": 2.26, "transverse_sound_speed_km_per_s": 1.2, "mean_sound_speed_km_per_s": 1.34, "debye_temperature_K": 147, "minimum_lattice_thermal_conductivity_W_per_m_K": 0.35}, "measured": ["Measured: density 4.12 g/cm³ (orthorhombic, single crystal, measured density)."], "ground_state": {"method": "r²SCAN", "program": "dft", "energy_above_hull_meV_per_atom": 0, "magnetic_order": "none"}, "run_times": {"this_property": ["r²SCAN relaxation in a fixed cell for the elastic constants, 7 runs (28 atoms, 36 k-points): from 10 s (1 step) to 31 s (6 steps) on 16 vCPUs (AMD EPYC), summing to 2.8 min."]}}